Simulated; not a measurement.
{"formula": "VFeRuAl", "space_group": "F-43m", "property": "Mössbauer parameters", "of": {"nucleus": "99Ru"}, "method": {"name": "r²SCAN", "program": "dft", "known_error": "In our tests its isomer shifts missed 11 measured ones by 0.06 mm/s on average, of a range of 1.9."}, "notes": ["The parameters are for atoms at rest. Velocities are for the γ ray of 89.4 keV.", "The isomer shift is against Ru metal, from the density at the nucleus by a straight line that is fitted to the measured shifts of 11 sites. Four of those are complex ions, which we calculated in salts of our own choice.", "The remaining notes are on the crystal's structure and ground state.", "r²SCAN puts the magnetic metals Cr, Fe and Co too low in energy beside many of their compounds, so one that has been made can seem unstable, most of all where that element is among its competing phases."], "caution": "The crystal's structure or ground state is in some doubt; see the notes after the results.", "values": {"sites": {"Ru": {"isomer_shift_mm_per_s": -0.05, "quadrupole_coupling_mm_per_s": 0}}}, "structure": {"cell": {"a": 5.827}, "sites": [["V", "4a", 0, 0, 0], ["Fe", "4c", 0.25, 0.25, 0.25], ["Ru", "4d", 0.75, 0.75, 0.75], ["Al", "4b", 0.5, 0.5, 0.5]], "relaxed_in": "r²SCAN", "starting_structure": "a calculated one from the Open Quantum Materials Database"}, "ground_state": {"method": "r²SCAN", "program": "dft", "energy_above_hull_meV_per_atom": 30, "magnetic_order": "none"}, "notes_on_the_results": {"notes": ["By Löwdin's projections, Ru's d orbitals hold 7.50 electrons. These counts move charge from anions to cations, so they compare only between sites with like neighbours, and to about 0.03 electron.", "The remaining notes are on the crystal's structure and ground state.", "The ground state's bands, in r²SCAN, touch or overlap only slightly, and that functional can close a real gap."]}, "run_times": {"this_property": ["r²SCAN single point with electric field gradients, 2 runs (4 atoms): 15 s (20×20×20 k-mesh) and 27 s (27×27×27 k-mesh) on 4 vCPUs (AMD EPYC).", "r²SCAN single point (4 atoms, 16×16×16 k-mesh): 11 s on 4 vCPUs (AMD EPYC).", "Together these used 3.5 vCPU-minutes."]}}